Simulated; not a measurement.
{"formula": "TiCoPt", "space_group": "Cmcm", "property": "altermagnetism and spin splitting", "method": {"name": "r²SCAN", "program": "dft", "known_error": "Its classing of a given order agreed with a second analysis for all 137 antiferromagnets in our tests, so it is as sure as the calculated order and structure."}, "notes": ["The values leave out spin–orbit coupling.", "The remaining notes are on the crystal's structure and ground state.", "r²SCAN puts the magnetic metals Cr, Fe and Co too low in energy beside many of their compounds, so one that has been made can seem unstable, most of all where that element is among its competing phases.", "r²SCAN can give a metal moments that are too large, or that the real one lacks, and can choose the wrong order."], "structure": {"cell": {"a": 3.725, "b": 11.405, "c": 3.883}, "sites": [["Ti", "4c", 0, 0.1049, 0.25], ["Co", "4c", 0, 0.7485, 0.25], ["Pt", "4c", 0, 0.4129, 0.25]], "relaxed_in": "r²SCAN", "starting_structure": "a calculated one from the Alexandria database"}, "values": {"is_altermagnet": false, "largest_spin_moment_within_a_sphere_μB": 1.4}, "ground_state": {"method": "r²SCAN", "program": "dft", "energy_above_hull_meV_per_atom": 59, "magnetic_order": "antiferromagnetic"}, "notes_on_the_results": {"notes": ["In the calculated order, spins are parallel out to 5.91 Å, and opposed in all of the Co–Co pairs at 6.00 Å and in all at 6.06 Å. The real crystal's pattern can be another.", "It isn't an altermagnet, since a translation takes one spin's atoms to the other's, which makes the two spins' bands the same at every k-point. None of the orders that were searched is one."]}}